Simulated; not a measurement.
{"formula": "UOS", "space_group": "P4/nmm", "property": "band gap", "method": {"name": "HSE06, without phonons or spin–orbit coupling", "program": "dft", "known_error": "We have no test on such magnets, and in our tests on four magnetic dioxides of actinides HSE06 missed the measured gap by 0.3 eV on average."}, "notes": ["HSE06 with spin–orbit coupling isn't set up here for magnets.", "Spin–orbit coupling, which is left out, splits a partly filled f shell, and may change this gap markedly.", "Coordinates of k are in the reciprocal axes of the conventional cell.", "The remaining notes are on the crystal's structure and ground state.", "A partly filled 5f shell has several states in r²SCAN, and a calculation can end in one that is up to 0.1 eV per atom above the lowest, with another gap and another ranking of the magnetic orders.", "The ground state's moments on uranium are the spins alone, without the orbital moments that spin–orbit coupling brings. The real moments on uranium, and their order, may be quite different, or they may vanish.", "r²SCAN puts the filled 5f levels of uranium too high and the empty ones too low, which can close a gap, and then makes its magnetic order unreliable.", "Without a U, r²SCAN can turn an insulating oxide or halide with moments into a metal.", "r²SCAN can give a metal moments that are too large, or that the real one lacks, and can choose the wrong order."], "caution": "The crystal's structure or ground state is in some doubt; see the notes after the results.", "values": {"band_gap_eV": 0.89, "gap_type": "direct", "valence_top_at": "Γ", "conduction_bottom_at": "Γ", "least_direct_gap_eV": 0.89, "band_gap_with_spin_orbit_eV": null}, "structure": {"origin_choice": 2, "cell": {"a": 3.842, "c": 6.761}, "sites": [["U", "2c", 0.25, 0.25, 0.1996], ["O", "2a", 0.75, 0.25, 0], ["S", "2c", 0.25, 0.25, 0.6381]], "relaxed_in": "r²SCAN", "starting_structure": "a measured one from the Crystallography Open Database"}, "ground_state": {"method": "r²SCAN", "program": "dft", "energy_above_hull_meV_per_atom": 0, "band_gap_eV": 0.0, "band_gap_with_spin_orbit_eV": 0.0, "magnetic_order": "ferromagnetic", "kind_of_order_is_decided_in_this_method": false}, "notes_on_the_results": {"notes": ["Both edges belong to the majority spin.", "The valence bands are as high at a point near k = (0, 0, 0.11), to within 0.01 eV.", "The structure was relaxed as a metal's, since r²SCAN leaves it no gap.", "The remaining notes are on the crystal's structure and ground state.", "The magnetic order is undecided, since the lowest states are too close to rank with confidence.", "The gap depends on the order: in r²SCAN and on the same k-points, another state, with opposed spins and no net moment, has a gap of 0.27 eV. Relaxing the crystal in its magnetic order failed or led to another order, so its structure is not its own minimum.", "Spin–orbit coupling takes the ground state's density of states at the Fermi level from 0.03 to 0.49 per eV per atom."]}, "run_times": {"this_property": ["HSE06 single point with band energies, 3 runs (6 atoms, 147 k-points, spin-polarised): from 6.0 min to 10 min (both of those: bands at 8 k-points) on 16 vCPUs (AMD EPYC), summing to 26 min.", "PBEsol+U single point, 2 runs (6 atoms, 32 k-points, spin-polarised): 9 to 41 s each on 4 vCPUs (AMD EPYC).", "PBEsol+U search for the lowest filling of the orbitals (6 atoms, 32 k-points, spin-polarised, light settings): 93 s on 4 vCPUs (AMD EPYC).", "Together these used 7.0 vCPU-hours."]}}